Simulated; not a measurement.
{"property": "core-level binding energies and their shifts (XPS)", "surface": "β-Si₃N₄(0001) with 6.0 NH₂ and 6.0 NH per nm²", "species": "Hacac (acetylacetone (enol)), after a reaction on the surface. It is split into C5H7O2 (with no bond to the surface) and H (bonded to the surface's N). Within the adsorbate 1 O–H bond opened.", "structure_from": "r²SCAN+rVV10 in our DFT code relaxed it, after a search with a learned potential. That search was for the whole adsorbate and met this product on the way, so other products may lie lower, and the barrier to it wasn't calculated. In that functional it lies at -0.57 eV from the clean slab and the free adsorbate.", "series": ["Core levels of the products of the adsorption of the β-diketones on β-Si₃N₄(0001) with 6.0 NH₂ and 6.0 NH per nm², changing the end groups", "Core levels of the products of the adsorption of Hacac on NHx-ended nitrides, changing the nitride", "Core levels of the products of the adsorption of Hacac on NHx-ended silicon nitride, changing its form and face", "Core levels of the products of the adsorption of Hacac on the metals, nitrides and oxides that meet in selective deposition, changing the surface", "Core levels of the products of the adsorption of Hacac on β-Si₃N₄(0001), changing how the surface is ended"], "slab": "The slab was cut from the bulk crystal, with five atomic planes. Its lowest layers are held at the bulk's places, and their cut bonds are capped with H. Its top was annealed with the learned potential PET-MAD-S 1.6, and r²SCAN+rVV10 then chose among several forms. Here its cell has 45 Si, 69 N, 53 H, 5 C and 2 O in all, on 1.50 nm², which makes 0.67 of the added species per nm². The crystal's own narrow channels run straight through the slab, to its held back.", "definition": "A binding energy is the energy that takes one electron out of that atom's core shell, with the other electrons relaxed and the nuclei held, as in the main line of an X-ray photoelectron spectrum (XPS). It counts from the clean face's vacuum level, with the substrate's own lines held where they are on the clean face, as spectra are aligned in practice. A measured spectrum counts from the sample's Fermi level, and so lies several eV lower, so it's the distances between the lines here, the substrate's included, that compare with one. A shift is this line less the other, so that a positive one is a higher binding energy. Its initial-state part is the change in the depth of the shell's Kohn–Sham level without a hole, and its final-state part is the rest, which is negative where the hole is better screened. Satellites, multiplets and vibrations are left out.", "method": "Plane-wave PAW DFT in VASP 6.6.1, in r²SCAN, HSE06 and PBEsol, all on that one structure, with a cutoff of 450 eV, real-space projectors, Gaussian smearing of 0.05 eV, the Γ point, and the Coulomb kernel cut off across the vacuum. The PAW files are Si_GW, N_GW, H, C and O. Each energy is the difference of two self-consistent total energies, with and without the hole (ΔSCF). The hole is spherical and has no spin, and the rest of the core is frozen. The runs have no spin. The electron leaves the slab. Our own classical correction turns the thin slab, with a hole in every cell, into a thick solid with one hole. It treats the hole as a charge in a layered dielectric (after Komsa and Pasquarello, Phys. Rev. Lett. 110, 095505, 2013), whose permittivity is the slab's own answer to a field in r²SCAN. With a hole the bands' fillings are held, with few or no empty bands, so VASP's warnings of too few bands and of their order are expected. The energy is minimised until a step gains under 3 meV, or for at most 16 steps (twice, if those still gain over 30), in PBEsol from the ground state's orbitals, and then in each other functional from the last one's. That aims at the state which grows out of the ground state, though where the hole pulls an empty level down, electrons can drift into it. Charges are Bader's, from critic2, and count the hole's own. They're only a rough guide to a shift, since a hole makes its atom's basin swell, and the border between two atoms of one element moves easily. So a species' gain of Bader electrons overstates what the hole draws from the slab, most of all where its atom is bonded to the surface. A bond here is a distance within about 0.4 Å of the sum of two covalent radii.", "scale": "The calculation gives only differences, so each functional is made to match one measured line of each element, which no shift depends on: O 1s at 539.9 eV in H2O gas (as given by Ozaki et al., 2016); C 1s at 290.84 eV in CH4 gas (as given by Wang and Chong, 2025); N 1s at 405.52 eV in NH3 gas (as given by Jana and Herbert, 2023); Si 2p3/2 at 107.1 eV in SiH4 gas (our estimate from the 107.3 eV that Ozaki et al., 2016 give for Si 2p, which we take for the doublet's centre).", "known_errors": "Our lab check was on OH, water and small molecules on oxides, half of them on TiO₂. r²SCAN missed 14 measured shifts between two lines of one element in one sample by 0.30 eV on average, or 11% of their mean size (HSE06 by 0.31 eV and PBEsol by 0.29 eV), and by 1.1 at most, and had the right sign in 14 of the 14 of 0.2 eV or more. It missed 4 distances between lines of unlike elements by 0.34 eV on average, or 0.16% (HSE06 by 0.26 eV and PBEsol by 0.53 eV), and by 0.5 at most. That met our own marks. It had no case like this one, with such a species on this sort of substrate, so these values' errors may be larger. On the molecules by which we chose the PAW files, r²SCAN's shifts differed on average from those of all-electron PySCF, whose whole core relaxes, by 0.03 eV for O (2%; 8 molecules; 0.05 eV in the final-state part alone), 0.05 eV for C (1%; 10 molecules; 0.03 eV in the final-state part alone), 0.04 eV for N (1%; 8 molecules; 0.02 eV in the final-state part alone) and 0.18 eV for Si (7%; 6 molecules; 0.11 eV in the final-state part alone). In tests on a few insulators and semiconductors, a line moved by 0.03 eV on average and 0.16 at most with the holes twice as far apart, at the same coverage (21 holes, in PBEsol); by 0.03 eV on average and 0.10 at most with a thicker slab (9 holes, in PBEsol); by 0.01 eV on average and 0.08 at most with a finer k-mesh (15 holes, in PBEsol); by 0.03 eV on average and 0.13 at most with a cutoff of 600 eV and exact projectors (9 holes, in r²SCAN). Between our thin slabs of one compound, the distance of the substrate's own lines from each other varies by up to about 0.4 eV (0.7 in SrTiO₃). No shift of a surface species from a free molecule was checked against measurements, and such a one also has the error of the face's vacuum level. The lines are for this coverage, and include the field of the species in the other cells. In three PBEsol tests outside metals, a quarter of the coverage moved a line by 0.14 to 0.37 eV, or 14 to 27% of the species' change to the vacuum level. A line also depends on its structure: bonds 0.02 Å shorter moved one molecule's Hf 4f by 0.22 eV.", "substrate": {"about": "Its own lines are of a hole on one atom near the clean slab's middle, which is only 4 Å under its outermost atoms, moved by their initial-state shifts to the mean of that element's atoms there.", "binding_energy_eV": {"Si 2p3/2": {"r²SCAN": 104.67, "HSE06": 104.68, "PBEsol": 104.55}, "N 1s": {"r²SCAN": 400.42, "HSE06": 400.44, "PBEsol": 400.55}}, "standard_deviation_of_those_atoms'_levels_in_r²SCAN_eV": {"Si": 0.05, "N": 0.1}, "electronic_permittivity_in_the_slab's_middle_in_r²SCAN": 4.1, "change_of_the_vacuum_level_from_the_clean_face's_in_r²SCAN_eV": 0.52}, "lines": [{"line": "O 1s", "atom": "O1", "which_is": "O in C5H7O2 (which has no bond to the surface), bonded to C", "atoms_like_it_with_itself": 2, "bond_lengths_ang": {"C": [1.26]}, "hydrogen_bonds": ["accepted from N, 2.14 Å from the H", "accepted from N, 1.70 Å from the H", "accepted from N, 2.28 Å from the H"], "height_over_the_clean_face's_outermost_heavy_atom_ang": 1.5, "binding_energy_eV": {"r²SCAN": 534.61, "HSE06": 534.5, "PBEsol": 534.72}, "shifts": [{"from": "free Hacac's O bonded to C", "eV": {"r²SCAN": -2.6, "HSE06": -2.69, "PBEsol": -2.61}, "initial-state_part_in_r²SCAN_eV": -1.42, "final-state_part_in_r²SCAN_eV": -1.18}], "in_r²SCAN": {"bader_charge_without_and_with_the_hole_e": [-1.24, -0.74], "species'_gain_of_bader_electrons_with_the_hole": 0.11, "correction_for_the_hole's_images_already_included_eV": 2.43}}, {"line": "C 1s", "atom": "C2", "which_is": "C in C5H7O2 (which has no bond to the surface), bonded to O and 2 C", "atoms_like_it_with_itself": 2, "bond_lengths_ang": {"O": [1.26], "C": [1.41, 1.52]}, "height_over_the_clean_face's_outermost_heavy_atom_ang": 2.9, "binding_energy_eV": {"r²SCAN": 290.47, "HSE06": 290.62, "PBEsol": 290.45}, "shifts": [{"from": "free Hacac's C bonded to O and 2 C (the mean of 2 such atoms, at 292.87 eV in r²SCAN)", "eV": {"r²SCAN": -2.4, "HSE06": -2.43, "PBEsol": -2.4}, "initial-state_part_in_r²SCAN_eV": -1.33, "final-state_part_in_r²SCAN_eV": -1.07}], "in_r²SCAN": {"bader_charge_without_and_with_the_hole_e": [0.83, -0.29], "species'_gain_of_bader_electrons_with_the_hole": 0.1, "correction_for_the_hole's_images_already_included_eV": 2.52}}, {"line": "C 1s", "atom": "C3", "which_is": "C in C5H7O2 (which has no bond to the surface), bonded to 3 H and C", "atoms_like_it_with_itself": 2, "bond_lengths_ang": {"H": [1.09, 1.09, 1.09], "C": [1.52]}, "height_over_the_clean_face's_outermost_heavy_atom_ang": 3.7, "binding_energy_eV": {"r²SCAN": 288.92, "HSE06": 288.95, "PBEsol": 288.92}, "shifts": [{"from": "free Hacac's C bonded to 3 H and C (the mean of 2 such atoms, at 291.05 eV in r²SCAN, which lie from 290.88 to 291.21)", "eV": {"r²SCAN": -2.12, "HSE06": -2.14, "PBEsol": -2.12}, "initial-state_part_in_r²SCAN_eV": -1.21, "final-state_part_in_r²SCAN_eV": -0.91}], "in_r²SCAN": {"bader_charge_without_and_with_the_hole_e": [-0.03, -1.09], "species'_gain_of_bader_electrons_with_the_hole": 0.07, "range_of_the_like_atoms'_initial-state_shifts_from_this_one_eV": [0.0, 0.09], "correction_for_the_hole's_images_already_included_eV": 2.62}}, {"line": "C 1s", "atom": "C4", "which_is": "C in C5H7O2 (which has no bond to the surface), bonded to H and 2 C", "atoms_like_it_with_itself": 1, "bond_lengths_ang": {"H": [1.08], "C": [1.41, 1.41]}, "height_over_the_clean_face's_outermost_heavy_atom_ang": 3.1, "binding_energy_eV": {"r²SCAN": 287.65, "HSE06": 287.62, "PBEsol": 287.77}, "shifts": [{"from": "free Hacac's C bonded to H and 2 C", "eV": {"r²SCAN": -2.49, "HSE06": -2.54, "PBEsol": -2.47}, "initial-state_part_in_r²SCAN_eV": -1.42, "final-state_part_in_r²SCAN_eV": -1.07}], "in_r²SCAN": {"bader_charge_without_and_with_the_hole_e": [-0.04, -1.24], "species'_gain_of_bader_electrons_with_the_hole": 0.09, "correction_for_the_hole's_images_already_included_eV": 2.54}}, {"line": "N 1s", "atom": "N5", "which_is": "surface N bonded to 3 H and Si", "atoms_like_it_with_itself": 1, "bond_lengths_ang": {"H": [1.02, 1.04, 1.06], "Si": [1.81]}, "hydrogen_bonds": ["donated to O, 1.70 Å from the H", "donated to N, 2.09 Å from the H", "donated to O, 1.63 Å from the H"], "height_over_the_clean_face's_outermost_heavy_atom_ang": 0.0, "binding_energy_eV": {"r²SCAN": 403.69, "HSE06": 403.73, "PBEsol": 403.59}, "shifts": [{"from": "the substrate's own line", "eV": {"r²SCAN": 3.27, "HSE06": 3.29, "PBEsol": 3.04}, "initial-state_part_in_r²SCAN_eV": 2.27, "final-state_part_in_r²SCAN_eV": 1.0}], "in_r²SCAN": {"bader_charge_without_and_with_the_hole_e": [-1.6, -1.46], "correction_for_the_hole's_images_already_included_eV": 2.18}}], "agreement_of_the_functionals": {"shifts_whose_sign_they_agree_on": 5, "shifts_whose_sign_they_disagree_on": 0, "their_mean_span": "0.09 eV, or 4% of the shifts' mean size"}, "clean_face's_top_atoms'_binding_energies_in_r²SCAN_eV": ["N bonded to 2 H and Si, 0.0 Å deep: 402.16", "N bonded to H and 2 Si, 1.5 Å deep: 400.95", "N bonded to 3 Si, 1.2 Å deep: 400.59", "N bonded to 3 Si, 2.9 Å deep: 400.64"], "structure": {"about": "In Å, with z along the outward normal. The atoms with lines are numbered, and the rest of the species and the slab's nearest atoms follow.", "cell_ang": [[13.158, 0.0, 0.0], [-6.579, 11.395, 0.0], [0.0, 0.0, 23.0]], "atoms": ["O1 0.00 0.00 0.00", "C2 -2.21 1.65 1.40", "C3 -2.97 2.66 2.24", "C4 -0.83 1.51 1.67", "N5 -2.20 -0.60 -1.41", "C 1.56 0.83 1.56", "C 0.15 0.73 1.01", "O -2.89 1.06 0.52", "H 2.19 1.34 0.82", "H 1.96 -0.18 1.68", "H 1.62 1.36 2.51", "H -0.47 2.09 2.51", "H -3.88 2.19 2.62", "H -2.39 3.06 3.07", "H -3.28 3.48 1.60", "H -2.47 -1.59 -1.51", "H -1.23 -0.54 -1.04", "H -2.66 -0.09 -0.62", "Si -2.56 0.31 -2.93", "H -3.61 2.56 -0.66", "H 0.45 -0.02 -2.10", "H 2.00 -0.04 -1.10", "H -0.24 2.69 -0.60", "N -4.25 0.46 -2.94", "H 3.12 -1.18 -0.66", "N -1.90 1.85 -2.72", "N -1.91 -3.01 -2.92", "H -1.13 -3.13 -2.28", "N -2.13 -0.58 -4.34", "H 1.20 3.19 -1.29", "N 0.48 0.52 -2.95", "N -3.93 3.11 -1.45", "H -4.58 1.16 -2.27", "N 2.68 -0.71 -1.43", "H 4.26 2.29 -1.30", "H -4.62 3.80 -1.22", "H -5.40 -0.57 -1.27", "N 0.22 3.00 -1.45", "Si -1.41 -2.16 -4.33"]}, "run_times": ["the ground state of a slab in VASP, in PBEsol and then r²SCAN and then HSE06, with its answer to a field (174 atoms): 1,649 s on 16 vCPUs (AMD EPYC).", "a core hole of a slab in VASP, in PBEsol and then r²SCAN and then HSE06, 5 runs (174 atoms): 735 to 1,101 s each on 16 vCPUs (AMD EPYC, Intel Xeon)."]}